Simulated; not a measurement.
{"formula": "Cu2Ga2TeSe3", "space_group": "C2", "property": "quasiparticle band gap", "method": {"name": "G₀W₀ from r²SCAN with the DFT code's correction for the incomplete basis, without phonons or spin–orbit coupling, but for the values that name the coupling", "program": "The DFT code, with the basis correction from", "known_error": "In our tests on 40 compounds of Cu, G₀W₀ from r²SCAN with the basis correction and the self-energy's diagonal alone missed 26 measured band gaps by 0.3 eV on average (by 14% in the median) and by 0.8 at worst, and was too wide in 6 and too narrow in 20. It lay from 0.19 eV below to 0.78 eV above the 14 measured optical gaps, which excitons can lower, and differed from them by 7% in the median. Spin–orbit coupling was included in those tests."}, "notes": ["For the gap with spin–orbit coupling, each band edge is moved as the coupling moves it in r²SCAN."], "values": {"band_gap_eV": 1.28, "gap_type": "direct", "valence_top_at": "Γ", "conduction_bottom_at": "Γ", "least_direct_gap_eV": 1.28, "numerical_error_eV": 0.26, "quasiparticle_weight_at_valence_top": 0.7, "quasiparticle_weight_at_conduction_bottom": 0.76, "gap_between_the_same_states_in_r²SCAN_eV": 0.57, "gap_between_the_same_states_with_bare_exchange_eV": 8.6, "band_gap_with_spin_orbit_eV": 1.23, "least_direct_gap_with_spin_orbit_eV": 1.23}, "structure": {"cell": {"a": 12.648, "b": 5.708, "c": 5.725, "beta": 116.41}, "sites": [["Cu", "4c", 0.1316, 0, 0.8688], ["Ga", "4c", 0.1282, 0.5232, 0.388], ["Te", "2a", 0, 0.2506, 0], ["Se", "2b", 0, 0.7701, 0.5], ["Se", "4c", 0.2498, 0.2641, 0.7513]], "relaxed_in": "r²SCAN", "starting_structure": "a calculated one from the Open Quantum Materials Database"}, "ground_state": {"method": "r²SCAN", "program": "dft", "energy_above_hull_meV_per_atom": 14, "band_gap_eV": 0.57, "band_gap_with_spin_orbit_eV": 0.51, "magnetic_order": "none"}, "notes_on_the_results": {"notes": ["On 72 k-points, with the screening and the empty bands cut off at 100 eV, G₀W₀'s gap is an unconverged 0.90 eV between the final edge states. Extrapolating the mesh, from 32 and 72 points, changes that by +0.07 eV. The DFT code's own correction for the incomplete basis, taken from two further runs on that finer mesh, one without it and one with it and with the program's own choice of bands and screening cutoff, changes it by +0.32 eV. The numerical error is about ±0.26 eV, mostly from the basis. The basis's share of that error isn't measured for this crystal, but is taken as 40% of the correction, and at least 0.25 eV.", "The compact d levels of Cu converge very slowly with the basis in GW, so where they form a band edge, the gap rests on the DFT code's correction for that basis, and may be off by a few tenths of an eV.", "As is usual, this G₀W₀ takes only the self-energy's diagonal, and linearises the quasiparticle equation. The weights Z are from the runs without the basis correction.", "The DFT code gives the quasiparticle levels and their correction for the basis, and our own scripts extrapolate them in k-points and interpolate them onto a denser mesh of k-points."]}, "run_times": {"this_property": ["G₀W₀@r²SCAN quasiparticle energies with their ground state, 2 runs (8 atoms, 484 bands, 100 eV screening cutoff): 20 s (32 k-points) and 50 s (72 k-points) on 16 vCPUs (AMD EPYC).", "r²SCAN single point with band energies, 2 runs (8 atoms, 128 k-points): 10 s (bands at 2 k-points) and 23 s (bands at 32 k-points) on 4 vCPUs (AMD EPYC).", "G₀W₀@r²SCAN quasiparticle energies without the basis correction, with their ground state (8 atoms, 72 k-points, 484 bands, 100 eV screening cutoff): 2.5 min on 4 vCPUs (Intel Xeon).", "G₀W₀@r²SCAN quasiparticle energies with the basis correction, with their ground state (8 atoms, 72 k-points, 319 bands, 100 eV screening cutoff): 2.6 min on 4 vCPUs (Intel Xeon).", "r²SCAN+SOC single point with band energies (8 atoms, 75 k-points, with a search for the band edges over many further k-points): 20 s on 16 vCPUs (AMD EPYC).", "Together these used 47 vCPU-minutes."]}}